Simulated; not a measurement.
{"property": "XPS core-level shifts at a defect", "host": "β-Si₃N₄", "formula": "Si3N4", "space_group": "P6_3/m", "defect": "an interstitial C", "symbol": "C_i(+4)", "charge": 4, "series": ["Core-level shifts of the host's atoms around an interstitial guest in β-Si₃N₄"], "method": "Every value is calculated by DFT, and not measured, in the plane-wave PAW program VASP 6.6.1. The cell has 168 sites, on a lattice from r²SCAN in our DFT code, with one mean-value k-point, a cutoff of 410 eV and the PAW files C, N and Si_GW. The start is the lowest state of this charge in an earlier search of many sites, shapes and spins, in r²SCAN and HSE06. Its relaxation is in the meta-GGA r²SCAN, as a closed shell. That state's bonds, charges and core levels are used to choose at most three atoms, within 5.5 Å of the defect. On that structure, r²SCAN, the screened hybrid HSE06 and the GGA PBEsol give each one's binding energy as the difference of two total energies (ΔSCF), without and with a whole core hole. Its electron leaves the cell, the valence electrons relax, and the atoms and the other core electrons are held. The hole has no spin, and there is no spin–orbit coupling. Such an energy holds a constant of the PAW file, so only its shift is given, from a reference in the same supercell. Our own code aligns each cell with the perfect one by its far atoms' core levels, and takes out the potential of a charged defect's images, as Kumagai and Oba's point charges (Phys. Rev. B 89, 195205) in the crystal's calculated static permittivity. Bader charges are from critic2, with the smooth valence density summed in the whole density's basins, so they can differ from all-electron ones. The warm-ups start from neutral atoms' density, which in a charged cell draws a harmless warning from VASP's mixer (BRMIX).", "definitions": "A positive shift is to a higher binding energy. It's that between two peaks of one sample, with one Fermi level, in the limit of few defects. A defect that moves the Fermi level also moves all the peaks together, which isn't counted. A charged defect's own potential is counted, with no screening by free carriers or by a nearby defect of the other sign. The initial-state part is from the Kohn–Sham core level in the ground state, and the screening part is the rest, which is negative where the electrons screen the hole better than at the reference. The final state is the one that an SCF with a closed shell reached, and there are no satellites, widths or intensities. Few atoms lie beside a dilute defect, so a shift doesn't show that its peak could be seen. A small v is a vacancy.", "lab_check": "This method missed its lab check, whose mark was a mean miss of 25%. On 36 shifts of a host's atom with one or two known bonds changed, r²SCAN's mean miss was 0.63 eV, or 56% of the measured shifts' mean size (59% in HSE06 and 52% in PBEsol). Of the 34 that were measured at 0.3 eV or more, it gave 33 the right sign and 1 almost no shift, but it gave the smaller shift of Si–H in silicon the wrong sign. All are lines of O, C, Si, Ge or As, so no metal's line was checked, and none was measured at a lone defect in a bulk crystal. They are of the same bond at a surface, at an interface or in a film, where its strain, screening and charge differ. Our shift was too large in 13 of the 14 where our defect was charged (mostly O–H), and too small in 15 of the 22 where it was neutral. On 6 shifts between two forms of a guest, mostly in heavily doped or implanted samples, r²SCAN's mean miss was 2.55 eV (89%), with every sign right. Most of that miss is from two shifts in SiO₂ between forms of opposite charge, which it made about 2.5 times too large.", "known_error": "In our tests in r²SCAN, a cell about twice as large moved 35 shifts at 16 charged defects by a mean 0.02 eV (1.5% of their mean size) and at most 0.08, and 12 shifts at 6 neutral ones by a mean 0.04 eV (6%) and at most 0.15, at a deep defect in silicon. A cutoff of 600 eV with harder PAW files for the light elements moved 20 shifts by a mean 0.01 eV (0.7%). Like atoms' core levels in the perfect cells differ by up to 0.04 eV, and mostly by under 0.01, so a shift of under 0.1 eV means little. Searching 47 defects again, with three times the random moves, found a state that was over 0.1 eV lower at 5 of their 154 stable charges (3%), all in oxides.", "lines": [{"line": "C 1s", "atom": "C1", "which": "the defect's own C", "neighbours_in_r²SCAN": "3 N at 1.33 to 1.38 Å and 2 Si at 2.16 Å", "Bader_charge_in_r²SCAN_e": 1.52, "against": "the line of C_Si(0) in the same crystal", "no_value": {"r²SCAN": "With the core hole, the far atoms feel about half of the usual charge or less, by a rough test of ours. So unless a filled defect level is only polarised, the valence band may have given the defect much of an electron, leaving a hole spread over the cell, whose energy this cell can't give."}}, {"line": "N 1s", "atom": "N2", "which": "the N whose bonds the defect changes most, or one of several such, which is on or near a site of its own, 1.3 Å from the nearest part of the defect", "neighbours_in_r²SCAN": "1 C at 1.33 Å and 2 Si at 1.77 Å", "Bader_charge_in_r²SCAN_e": -1.8, "against": "the line of N on the same kind of site in the perfect crystal", "note": "With the hole the lowest empty level lies only 0.02 eV in r²SCAN above the highest filled one, at this k-point, and the far atoms feel only part of the charge that they do of a hole in the perfect crystal (58% in r²SCAN). So some charge may have fallen towards that hole, or another final state may lie close by, and this shift is less sure.", "shift_eV": {"r²SCAN": 4.17, "HSE06": 4.33}, "shift_from_the_mean_line_of_all_its_sites_eV": {"r²SCAN": 4.27, "HSE06": 4.43}, "no_value": {"PBEsol": "With the core hole, the far atoms feel about half of the usual charge or less, by a rough test of ours. So unless a filled defect level is only polarised, the valence band may have given the defect much of an electron, leaving a hole spread over the cell, whose energy this cell can't give."}, "agreement_between_methods": "The two methods agree on the sign. They span 0.16 eV, or 4% of their mean size.", "parts_in_r²SCAN_eV": {"initial_state": 4.42, "screening": -0.25}, "alignment_and_images_included_in_r²SCAN_eV": 1.71, "reference_sites_in_r²SCAN": [{"is_this_atom's": true, "share": 0.75, "neighbours": "3 Si at 1.73 to 1.74 Å", "Bader_charge_e": -2.31, "shift_from_the_mean_eV": 0.1}, {"share": 0.25, "neighbours": "3 Si at 1.73 Å", "Bader_charge_e": -2.31, "shift_from_the_mean_eV": -0.3}]}, {"line": "N 1s", "atom": "N4", "which": "of the N at and around the defect, the one with the largest initial-state shift, which is on or near a site of its own, 1.4 Å from the nearest part of the defect", "neighbours_in_r²SCAN": "1 C at 1.38 Å and 3 Si at 1.91 to 1.95 Å", "Bader_charge_in_r²SCAN_e": -1.87, "against": "the line of N on the same kind of site in the perfect crystal", "note": "With the hole the lowest empty level lies only 0.10 eV in PBEsol above the highest filled one, at this k-point. So some charge may have fallen towards that hole, or another final state may lie close by, and this shift is less sure.", "shift_eV": {"r²SCAN": 4.81, "HSE06": 4.89, "PBEsol": 4.6}, "shift_from_the_mean_line_of_all_its_sites_eV": {"r²SCAN": 4.51, "HSE06": 4.59, "PBEsol": 4.31}, "agreement_between_methods": "The three methods agree on the sign. They span 0.29 eV, or 6% of their mean size.", "parts_in_r²SCAN_eV": {"initial_state": 5.02, "screening": -0.21}, "alignment_and_images_included_in_r²SCAN_eV": 1.71, "reference_sites_in_r²SCAN": [{"share": 0.75, "neighbours": "3 Si at 1.73 to 1.74 Å", "Bader_charge_e": -2.31, "shift_from_the_mean_eV": 0.1}, {"is_this_atom's": true, "share": 0.25, "neighbours": "3 Si at 1.73 Å", "Bader_charge_e": -2.31, "shift_from_the_mean_eV": -0.3}]}], "structure_in_r²SCAN": {"shape": "One C lies between the sites, with 3 N at 1.33 to 1.38 Å and 2 Si at 2.16 Å. Of the host's other atoms, these have drawn together: N–Si from 3.11 to 1.93 Å. Of the host's other atoms, these have drawn apart: N–Si from 1.73 to 3.13 Å.", "largest_force_eV_per_Å": 0.03, "triplet_above_the_closed_shell_at_this_structure_and_k_point_eV": 1.99, "nearest_and_most_shifted_atoms": {"columns": "atom, x, y and z (Å from the defect's middle), Bader charge (e), and initial-state shift (eV; C 1s, N 1s and Si 2p) from its own site in the perfect crystal, or for one of the defect's own atoms from its reference", "rows": ["C1 0.000 0.000 0.000 +1.52 +2.07", "N2 1.323 0.177 0.000 -1.80 +4.42", "N3 -0.550 -0.037 -1.263 -1.87 +5.01", "N4 -0.549 -0.038 1.264 -1.87 +5.02", "Si5 1.146 0.785 1.651 +3.05 +3.02", "Si6 1.146 0.786 -1.651 +3.05 +3.01", "Si7 -0.769 -1.966 1.473 +3.06 +2.51", "Si8 -0.770 -1.966 -1.475 +3.06 +2.51", "Si9 -2.093 1.069 -1.450 +3.07 +2.36", "Si10 -2.093 1.068 1.456 +3.07 +2.36", "N11 -1.569 -2.306 -0.001 -2.30 +2.26", "N12 -1.990 1.969 0.003 -2.31 +2.22", "N13 0.880 2.419 1.480 -2.29 +2.26", "N14 0.882 2.420 -1.480 -2.29 +2.26", "N15 0.852 -2.462 1.450 -2.30 +2.07", "N16 0.851 -2.464 -1.453 -2.30 +2.08"]}, "references": {"C_Si(0)": "One C lies on a 4-fold site of Si, with 4 N at 1.52 to 1.54 Å."}, "primitive_cell_Å": ["0.0000 0.0000 -2.9061", "3.8027 -6.5865 0.0000", "-7.6055 0.0000 0.0000"], "supercell_matrix": [[0, 2, 1], [0, 1, -1], [-4, -1, 0]], "nearest_image_Å": 13.2}, "run_times": ["r²SCAN relaxation in VASP, with core levels, a triplet's single point and Bader charges, 2 runs (168 to 169 atoms): 794 to 821 s each on 16 vCPUs (AMD EPYC).", "r²SCAN relaxation of the perfect cell in VASP, with core levels and Bader charges (168 atoms): 447 s on 16 vCPUs (AMD EPYC).", "r²SCAN single point in VASP, and its Bader charges in critic2, 3 runs (168 to 169 atoms): 226 to 265 s each on 16 vCPUs (AMD EPYC, Intel Xeon).", "r²SCAN single points without a core hole and with each, in VASP, from a semilocal warm-up, 3 runs (168 to 169 atoms): 730 to 2,390 s each on 16 vCPUs (AMD EPYC, Intel Xeon).", "HSE06 single point without a core hole, in VASP, from a semilocal warm-up, 2 runs (168 to 169 atoms): 658 to 684 s each on 16 vCPUs (AMD EPYC, Intel Xeon).", "HSE06 single point with a core hole, in VASP, from a semilocal warm-up, 4 runs (168 to 169 atoms): 758 to 1,553 s each on 16 vCPUs (AMD EPYC, Intel Xeon).", "PBEsol single points without a core hole and with each, in VASP, from a semilocal warm-up, 2 runs (168 to 169 atoms): 309 to 651 s each on 16 vCPUs (AMD EPYC, Intel Xeon).", "PBEsol single point without a core hole, in VASP, from a semilocal warm-up (168 atoms): 168 s on 16 vCPUs (AMD EPYC)."]}